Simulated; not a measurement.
{"material": "amorphous Al₀.₈B₀.₂O₁.₅ on AlGaAs₂", "family": "amorphous insulators on silicon, germanium and other cubic channels", "design": {"channel": "AlGaAs2", "host": "Al", "guest": "B", "share": 0.2, "nitrogen": 0}, "what": "one periodic stack of amorphous Al₀.₈B₀.₂O₁.₅ and AlGaAs₂(001), with two interfaces", "formula": "Al75Ga24As40B13O108", "method": "A stack is periodic, with two abrupt interfaces on AlGaAs₂(001), and has no native oxide, interlayer, hydrogen or fixed charge. Both of the channel's faces end in Al and Ga. The insulator has just enough extra anions to take the electrons of the faces' cut bonds. The channel is an unstrained, ordered cell of eight atoms, and not a random alloy. The insulator was melted and quenched between the faces by the learned potential PET-MAD, with every mass set to 25 u, under restraints that keep the channel whole, its back bonds free of anions, the anions apart and the film unpolarised. Then r²SCAN relaxed it for up to about eight steps at one k-point, with the channel's inner planes held, and lined up the two sides by the potentials at their atoms. The insulator's edges are medians over 6 cells of the glass alone, which PET-MAD quenched and r²SCAN relaxed. They are from PBE0 with 1/ε∞ of exact exchange, in one snapshot of PET-MAD's zero-point and 300 K vibrations. The channel's edges are HSE06's at r²SCAN's lattice, with the valence edge raised as spin–orbit coupling raises r²SCAN's. The code is our DFT code, but for the channel's lattice and spin–orbit shift and the glass's ε∞, which are VASP's.", "check_against_measurements": {"summary": "This method failed its check, against internal photoemission from one group on 12 channels and photoemission from seven groups on silicon. Between channels, a change in the insulator's conduction edge over the channel's valence edge was 0.68 eV off (root mean square), where 0.5 was allowed and predicting no change gives 0.70. A change of insulator was 0.69 eV off for electrons, against 0.64, and 0.87 for holes, against 0.92. Without silica, both were about twice as far off as predicting no change. Against internal photoemission, the conduction edges of insulators other than silica lay 0.5 eV too low on silicon, on average, and 0.5 eV too high on germanium. Barriers for holes were 0.7 eV too high on average, and Al₂O₃'s and HfO₂'s on silicon 0.9 to 2.3 eV too high. Nine of the alloy channels weren't compared, SiGe among them. The channel's gap, which the barrier for electrons subtracts, is unchecked, as are the density, the permittivity and the bonds.", "properties": {}}, "caveats": ["The potential feels no long-range field, and it sets where the ions near the interface end up, and so the interface's dipole. Melting eight pairs again in r²SCAN moved their mean barriers by up to 0.7 eV, and the standard errors leave that out.", "A stack has a gap if r²SCAN gives it over 0.3 eV at its one k-point. The others are averaged in, and the mean is unsound if they are the majority.", "By our own rule, a cell is partly crystallised if its cations' strongest Bragg peak is over half a perfect crystal's. Glassy ones have 0.15 to 0.4 of it, and some lie between.", "The hybrid's gaps of these glasses can miss those of real films by about 2 eV either way. Silica's is 9.9 eV against a measured 8.9 (Afanas'ev and Stesmans, 2000)."], "this_stack": {"electron_barrier_ev": 1.534, "hole_barrier_ev": 4.413, "r2scan_gap_at_one_k_point_ev": 2.14}, "mean_of_all_stacks": {"electron_barrier_ev": 1.812, "hole_barrier_ev": 4.135, "percent_with_a_gap": 100.0}, "partly_crystallised": false, "strongest_bragg_peak_of_the_cations": 0.161, "mean_atom_of_the_channel_faces": {"bonds_to_insulator_anions": 2.125, "bonds_to_insulator_cations": 0.438, "bonds_along_the_face": 0.0, "share_with_under_four_bonds": 0.0}, "largest_force_left_ev_angstrom": 0.047, "quench_ps": 13.8, "structure_from_learned_potential": {"lattice_angstrom": [[11.347, 0.0, 0.0], [0.0, 11.347, 0.0], [0.0, 0.0, 32.33]], "sites_fractional": [["Al", 0.0154, 0.0108, 0.4412], ["Ga", 0.2371, 0.2417, 0.4352], ["Al", 0.0156, 0.5483, 0.4401], ["Ga", 0.2394, 0.7422, 0.4465], ["Al", 0.5492, 0.0376, 0.4439], ["Ga", 0.7514, 0.251, 0.4235], ["Al", 0.5306, 0.5311, 0.4433], ["Ga", 0.7444, 0.7533, 0.4226], ["As", 0.1194, 0.3867, 0.3981], ["As", 0.3882, 0.1289, 0.3988], ["As", 0.1353, 0.8814, 0.3972], ["As", 0.3806, 0.6311, 0.4], ["As", 0.6224, 0.3891, 0.3924], ["As", 0.8919, 0.1257, 0.3915], ["As", 0.6231, 0.8966, 0.3913], ["As", 0.8877, 0.6351, 0.3868], ["Al", 0.0082, 0.2592, 0.35], ["Ga", 0.2572, 0.0028, 0.353], ["Al", 0.0144, 0.7649, 0.3495], ["Ga", 0.2565, 0.5052, 0.354], ["Al", 0.5013, 0.2544, 0.3508], ["Ga", 0.7587, 0.0064, 0.3486], ["Al", 0.4979, 0.7526, 0.3522], ["Ga", 0.7554, 0.5047, 0.3489], ["As", 0.1246, 0.125, 0.3071], ["As", 0.3754, 0.375, 0.3071], ["As", 0.1246, 0.625, 0.3071], ["As", 0.3754, 0.875, 0.3071], ["As", 0.6246, 0.125, 0.3071], ["As", 0.8754, 0.375, 0.3071], ["As", 0.6246, 0.625, 0.3071], ["As", 0.8754, 0.875, 0.3071], ["Al", 0.0, 0.0, 0.2632], ["Ga", 0.25, 0.25, 0.2632], ["Al", 0.0, 0.5, 0.2632], ["Ga", 0.25, 0.75, 0.2632], ["Al", 0.5, 0.0, 0.2632], ["Ga", 0.75, 0.25, 0.2632], ["Al", 0.5, 0.5, 0.2632], ["Ga", 0.75, 0.75, 0.2632], ["As", 0.1246, 0.375, 0.2194], ["As", 0.3754, 0.125, 0.2194], ["As", 0.1246, 0.875, 0.2194], ["As", 0.3754, 0.625, 0.2194], ["As", 0.6246, 0.375, 0.2194], ["As", 0.8754, 0.125, 0.2194], ["As", 0.6246, 0.875, 0.2194], ["As", 0.8754, 0.625, 0.2194], ["Al", 0.0, 0.25, 0.1755], ["Ga", 0.25, 0.0, 0.1755], ["Al", 0.0, 0.75, 0.1755], ["Ga", 0.25, 0.5, 0.1755], ["Al", 0.5, 0.25, 0.1755], ["Ga", 0.75, 0.0, 0.1755], ["Al", 0.5, 0.75, 0.1755], ["Ga", 0.75, 0.5, 0.1755], ["As", 0.1246, 0.125, 0.1316], ["As", 0.3754, 0.375, 0.1316], ["As", 0.1246, 0.625, 0.1316], ["As", 0.3754, 0.875, 0.1316], ["As", 0.6246, 0.125, 0.1316], ["As", 0.8754, 0.375, 0.1316], ["As", 0.6246, 0.625, 0.1316], ["As", 0.8754, 0.875, 0.1316], ["Al", 0.9968, 0.0005, 0.0868], ["Ga", 0.2506, 0.2534, 0.0877], ["Al", 0.9984, 0.505, 0.0844], ["Ga", 0.2552, 0.7443, 0.0878], ["Al", 0.5015, 0.9996, 0.0872], ["Ga", 0.7536, 0.2403, 0.0853], ["Al", 0.5019, 0.4993, 0.0874], ["Ga", 0.7455, 0.7512, 0.0852], ["As", 0.1184, 0.3651, 0.0434], ["As", 0.3867, 0.1361, 0.0441], ["As", 0.1313, 0.8741, 0.0464], ["As", 0.3768, 0.6181, 0.0411], ["As", 0.6205, 0.3683, 0.0437], ["As", 0.8732, 0.1121, 0.0379], ["As", 0.6022, 0.8611, 0.0426], ["As", 0.8759, 0.639, 0.0387], ["Al", 0.9929, 0.2468, 0.9916], ["Ga", 0.2278, 0.0352, 0.0104], ["Al", 0.0178, 0.7667, 0.9947], ["Ga", 0.2697, 0.4627, 0.0034], ["Al", 0.4896, 0.2678, 0.9924], ["Ga", 0.7315, 0.9764, 0.9995], ["Al", 0.4737, 0.7402, 0.9868], ["Ga", 0.7658, 0.475, 0.0047], ["Al", 0.801, 0.0706, 0.6407], ["Al", 0.8354, 0.8499, 0.584], ["O", 0.9549, 0.5811, 0.6126], ["O", 0.9861, 0.8028, 0.6942], ["B", 0.7967, 0.0181, 0.8628], ["O", 0.9176, 0.754, 0.8918], ["Al", 0.3355, 0.3285, 0.7926], ["O", 0.4693, 0.4143, 0.7075], ["O", 0.7263, 0.5011, 0.5223], ["O", 0.2305, 0.3717, 0.6632], ["O", 0.2985, 0.9416, 0.7675], ["Al", 0.7751, 0.0813, 0.7863], ["Al", 0.4061, 0.1257, 0.5855], ["B", 0.6476, 0.1681, 0.9438], ["O", 0.1429, 0.841, 0.8281], ["O", 0.251, 0.5073, 0.9437], ["O", 0.106, 0.1168, 0.4648], ["O", 0.5024, 0.4696, 0.4898], ["B", 0.716, 0.1851, 0.4956], ["O", 0.2873, 0.0143, 0.9536], ["O", 0.9104, 0.3908, 0.9922], ["O", 0.992, 0.8831, 0.9621], ["O", 0.105, 0.1673, 0.7584], ["O", 0.9019, 0.1261, 0.7615], ["Al", 0.0994, 0.3254, 0.7687], ["O", 0.5489, 0.1228, 0.6069], ["O", 0.2408, 0.2489, 0.4918], ["O", 0.9862, 0.5839, 0.7084], ["Al", 0.16, 0.8704, 0.7752], ["O", 0.7301, 0.1915, 0.9135], ["O", 0.9402, 0.0499, 0.6607], ["Al", 0.9375, 0.4299, 0.8416], ["O", 0.6948, 0.7477, 0.7955], ["B", 0.4878, 0.3612, 0.8585], ["O", 0.7439, 0.4557, 0.6089], ["O", 0.1468, 0.9165, 0.6421], ["Al", 0.6447, 0.8045, 0.8428], ["O", 0.1746, 0.7077, 0.6564], ["B", 0.3145, 0.5558, 0.8059], ["O", 0.3189, 0.2512, 0.587], ["Al", 0.6579, 0.2095, 0.5801], ["O", 0.3773, 0.0034, 0.5541], ["O", 0.9478, 0.3866, 0.5484], ["Al", 0.2917, 0.3891, 0.6125], ["B", 0.2032, 0.805, 0.6331], ["O", 0.7474, 0.9404, 0.7631], ["Al", 0.5326, 0.7636, 0.6813], ["O", 0.4909, 0.0192, 0.7052], ["O", 0.3977, 0.4056, 0.8809], ["Al", 0.313, 0.4184, 0.7054], ["O", 0.7905, 0.5298, 0.7539], ["Al", 0.0832, 0.3012, 0.6669], ["O", 0.9382, 0.805, 0.6213], ["O", 0.6284, 0.1201, 0.7685], ["O", 0.1214, 0.6387, 0.458], ["O", 0.9154, 0.9255, 0.4667], ["O", 0.5183, 0.6639, 0.6327], ["Al", 0.2578, 0.7042, 0.7027], ["O", 0.8955, 0.5096, 0.4733], ["O", 0.0852, 0.6598, 0.9626], ["Al", 0.2442, 0.0951, 0.7676], ["Al", 0.8108, 0.3549, 0.6416], ["O", 0.2329, 0.6259, 0.8125], ["B", 0.4717, 0.5326, 0.7081], ["O", 0.1132, 0.1513, 0.5395], ["O", 0.4867, 0.8164, 0.5578], ["O", 0.6585, 0.1438, 0.4592], ["O", 0.0368, 0.5446, 0.8621], ["O", 0.8812, 0.0236, 0.8936], ["O", 0.3648, 0.3445, 0.974], ["Al", 0.8826, 0.4024, 0.9376], ["O", 0.7973, 0.4133, 0.6919], ["O", 0.2492, 0.055, 0.7049], ["O", 0.3994, 0.4893, 0.62], ["O", 0.8991, 0.8528, 0.5357], ["B", 0.48, 0.5675, 0.6093], ["O", 0.7268, 0.4273, 0.949], ["O", 0.7345, 0.72, 0.5834], ["Al", 0.6411, 0.7803, 0.9362], ["Al", 0.196, 0.9637, 0.8564], ["B", 0.8784, 0.8483, 0.4956], ["O", 0.0488, 0.9692, 0.7608], ["O", 0.1381, 0.1784, 0.6333], ["O", 0.473, 0.0348, 0.8318], ["Al", 0.2263, 0.6594, 0.938], ["Al", 0.3599, 0.9502, 0.7175], ["O", 0.002, 0.257, 0.8532], ["O", 0.6009, 0.3851, 0.8648], ["Al", 0.2174, 0.055, 0.6527], ["O", 0.2882, 0.8021, 0.6052], ["O", 0.8936, 0.5562, 0.9242], ["B", 0.0122, 0.0841, 0.7602], ["O", 0.5189, 0.9552, 0.4846], ["O", 0.7667, 0.9751, 0.6009], ["O", 0.372, 0.185, 0.7675], ["O", 0.3593, 0.0344, 0.6299], ["Al", 0.3107, 0.3738, 0.9226], ["O", 0.7647, 0.2166, 0.6214], ["O", 0.6404, 0.0894, 0.9737], ["O", 0.9751, 0.4117, 0.7859], ["O", 0.5295, 0.8769, 0.6365], ["Al", 0.9909, 0.7189, 0.7396], ["O", 0.1539, 0.3934, 0.5866], ["Al", 0.848, 0.4026, 0.5112], ["Al", 0.77, 0.6037, 0.4848], ["Al", 0.5474, 0.0285, 0.6522], ["O", 0.4615, 0.2847, 0.825], ["O", 0.569, 0.6048, 0.7061], ["Al", 0.7948, 0.5963, 0.6118], ["O", 0.3497, 0.5762, 0.7074], ["O", 0.5142, 0.8695, 0.9437], ["O", 0.2247, 0.2498, 0.9058], ["O", 0.6781, 0.7143, 0.8869], ["O", 0.3933, 0.4833, 0.7957], ["O", 0.3798, 0.8039, 0.6983], ["Al", 0.8225, 0.6429, 0.7907], ["Al", 0.4039, 0.8971, 0.5976], ["O", 0.2109, 0.085, 0.8227], ["O", 0.573, 0.3232, 0.5614], ["O", 0.3077, 0.8167, 0.4889], ["O", 0.7082, 0.1468, 0.5335], ["Al", 0.5806, 0.7279, 0.585], ["O", 0.4958, 0.8293, 0.8443], ["Al", 0.4152, 0.8922, 0.5145], ["O", 0.8356, 0.3627, 0.8826], ["O", 0.9569, 0.2539, 0.9365], ["Al", 0.1006, 0.6794, 0.8368], ["O", 0.2416, 0.374, 0.7485], ["O", 0.9686, 0.3492, 0.6344], ["O", 0.8076, 0.754, 0.4798], ["O", 0.3408, 0.9295, 0.8774], ["Al", 0.3688, 0.8988, 0.9316], ["Al", 0.9921, 0.9098, 0.6572], ["O", 0.6277, 0.8299, 0.7213], ["Al", 0.9188, 0.4486, 0.7319], ["Al", 0.0211, 0.6382, 0.9106], ["Al", 0.5765, 0.4553, 0.5361], ["O", 0.6572, 0.6233, 0.4478], ["O", 0.7885, 0.6457, 0.6641], ["B", 0.1526, 0.1707, 0.5005], ["O", 0.331, 0.7599, 0.9553], ["O", 0.6868, 0.0497, 0.6778], ["O", 0.5595, 0.2549, 0.9426], ["O", 0.1973, 0.3145, 0.8173], ["O", 0.5945, 0.6658, 0.9674], ["O", 0.7582, 0.8749, 0.9502], ["Al", 0.4988, 0.1499, 0.7984], ["O", 0.0297, 0.3408, 0.7154], ["O", 0.8272, 0.7457, 0.7439], ["Al", 0.679, 0.3444, 0.907], ["O", 0.1203, 0.1437, 0.9827], ["O", 0.1598, 0.7004, 0.891], ["O", 0.8202, 0.5598, 0.8376], ["Al", 0.1498, 0.2078, 0.8552], ["O", 0.9852, 0.6867, 0.7944], ["Al", 0.8935, 0.887, 0.9226], ["Al", 0.7291, 0.5555, 0.7044], ["Al", 0.1823, 0.12, 0.934], ["B", 0.4417, 0.933, 0.8492], ["Al", 0.6357, 0.9961, 0.7271], ["Al", 0.1594, 0.2335, 0.5804], ["Al", 0.0048, 0.4448, 0.5924], ["Al", 0.9546, 0.677, 0.6608], ["O", 0.7954, 0.1188, 0.8387], ["B", 0.7297, 0.8142, 0.7558], ["O", 0.1205, 0.0551, 0.8906], ["O", 0.7289, 0.9261, 0.8549], ["O", 0.534, 0.5752, 0.5707], ["O", 0.1605, 0.7477, 0.7422], ["Al", 0.889, 0.202, 0.8882], ["O", 0.7901, 0.2801, 0.4828], ["Al", 0.8111, 0.6333, 0.8851]]}, "structure_after_r2scan": {"lattice_angstrom": [[11.347, 0.0, 0.0], [0.0, 11.347, 0.0], [0.0, 0.0, 32.33]], "sites_fractional": [["Al", 0.0071, 0.0029, 0.4422], ["Ga", 0.2335, 0.2374, 0.4369], ["Al", 0.0104, 0.5402, 0.4416], ["Ga", 0.2305, 0.7361, 0.4487], ["Al", 0.5397, 0.0275, 0.4449], ["Ga", 0.7437, 0.2425, 0.4256], ["Al", 0.525, 0.5228, 0.4428], ["Ga", 0.7397, 0.7471, 0.4242], ["As", 0.1171, 0.3817, 0.3994], ["As", 0.3833, 0.1254, 0.4], ["As", 0.1312, 0.8766, 0.3986], ["As", 0.3753, 0.6289, 0.4013], ["As", 0.6205, 0.3829, 0.3931], ["As", 0.8864, 0.1218, 0.3931], ["As", 0.6203, 0.8907, 0.3926], ["As", 0.8837, 0.6307, 0.3884], ["Al", 0.0045, 0.2555, 0.3508], ["Ga", 0.2529, 0.9992, 0.3533], ["Al", 0.0107, 0.7614, 0.3501], ["Ga", 0.254, 0.5029, 0.3542], ["Al", 0.4975, 0.2501, 0.3511], ["Ga", 0.7548, 0.0027, 0.349], ["Al", 0.4943, 0.7487, 0.3525], ["Ga", 0.7526, 0.5012, 0.3492], ["As", 0.1246, 0.125, 0.3071], ["As", 0.3754, 0.375, 0.3071], ["As", 0.1246, 0.625, 0.3071], ["As", 0.3754, 0.875, 0.3071], ["As", 0.6246, 0.125, 0.3071], ["As", 0.8754, 0.375, 0.3071], ["As", 0.6246, 0.625, 0.3071], ["As", 0.8754, 0.875, 0.3071], ["Al", 0.0, 0.0, 0.2632], ["Ga", 0.25, 0.25, 0.2632], ["Al", 0.0, 0.5, 0.2632], ["Ga", 0.25, 0.75, 0.2632], ["Al", 0.5, 0.0, 0.2632], ["Ga", 0.75, 0.25, 0.2632], ["Al", 0.5, 0.5, 0.2632], ["Ga", 0.75, 0.75, 0.2632], ["As", 0.1246, 0.375, 0.2194], ["As", 0.3754, 0.125, 0.2194], ["As", 0.1246, 0.875, 0.2194], ["As", 0.3754, 0.625, 0.2194], ["As", 0.6246, 0.375, 0.2194], ["As", 0.8754, 0.125, 0.2194], ["As", 0.6246, 0.875, 0.2194], ["As", 0.8754, 0.625, 0.2194], ["Al", 0.0, 0.25, 0.1755], ["Ga", 0.25, 0.0, 0.1755], ["Al", 0.0, 0.75, 0.1755], ["Ga", 0.25, 0.5, 0.1755], ["Al", 0.5, 0.25, 0.1755], ["Ga", 0.75, 0.0, 0.1755], ["Al", 0.5, 0.75, 0.1755], ["Ga", 0.75, 0.5, 0.1755], ["As", 0.1246, 0.125, 0.1316], ["As", 0.3754, 0.375, 0.1316], ["As", 0.1246, 0.625, 0.1316], ["As", 0.3754, 0.875, 0.1316], ["As", 0.6246, 0.125, 0.1316], ["As", 0.8754, 0.375, 0.1316], ["As", 0.6246, 0.625, 0.1316], ["As", 0.8754, 0.875, 0.1316], ["Al", 0.9968, 0.9995, 0.0873], ["Ga", 0.2498, 0.2532, 0.0884], ["Al", 0.9972, 0.5049, 0.0849], ["Ga", 0.2551, 0.7437, 0.0888], ["Al", 0.501, 0.999, 0.0877], ["Ga", 0.7527, 0.2396, 0.0859], ["Al", 0.5015, 0.4985, 0.0877], ["Ga", 0.7448, 0.7506, 0.0861], ["As", 0.1144, 0.3619, 0.0442], ["As", 0.3831, 0.1333, 0.045], ["As", 0.1292, 0.8704, 0.0474], ["As", 0.3716, 0.6142, 0.0421], ["As", 0.616, 0.3637, 0.0445], ["As", 0.8685, 0.1076, 0.0389], ["As", 0.5972, 0.8557, 0.0438], ["As", 0.8721, 0.6363, 0.0393], ["Al", 0.9869, 0.2417, 0.9935], ["Ga", 0.2234, 0.0318, 0.0123], ["Al", 0.0134, 0.7629, 0.9968], ["Ga", 0.2642, 0.4588, 0.0046], ["Al", 0.4831, 0.2638, 0.9941], ["Ga", 0.7269, 0.9713, 0.0015], ["Al", 0.4676, 0.7355, 0.9887], ["Ga", 0.7611, 0.4714, 0.0062], ["Al", 0.7853, 0.061, 0.6433], ["Al", 0.8211, 0.8414, 0.586], ["O", 0.9414, 0.571, 0.6153], ["O", 0.9741, 0.7938, 0.6963], ["B", 0.787, 0.0095, 0.8649], ["O", 0.9104, 0.7456, 0.8947], ["Al", 0.3234, 0.3184, 0.7945], ["O", 0.4561, 0.4038, 0.7082], ["O", 0.7163, 0.4921, 0.523], ["O", 0.2172, 0.3625, 0.6649], ["O", 0.2872, 0.9302, 0.7704], ["Al", 0.7621, 0.0726, 0.7885], ["Al", 0.3934, 0.1179, 0.5882], ["B", 0.6403, 0.161, 0.9459], ["O", 0.1309, 0.8319, 0.8306], ["O", 0.244, 0.5017, 0.945], ["O", 0.0978, 0.1077, 0.4664], ["O", 0.4937, 0.4604, 0.4893], ["B", 0.7055, 0.1734, 0.4975], ["O", 0.2809, 0.009, 0.9555], ["O", 0.904, 0.3846, 0.9942], ["O", 0.9872, 0.8788, 0.964], ["O", 0.0924, 0.1593, 0.7609], ["O", 0.8896, 0.1145, 0.7638], ["Al", 0.0878, 0.3169, 0.7708], ["O", 0.5355, 0.1173, 0.6101], ["O", 0.2319, 0.24, 0.4938], ["O", 0.9735, 0.5749, 0.7104], ["Al", 0.1491, 0.8589, 0.7778], ["O", 0.7229, 0.1837, 0.9156], ["O", 0.9237, 0.0395, 0.6639], ["Al", 0.9279, 0.4216, 0.8438], ["O", 0.6831, 0.7382, 0.7978], ["B", 0.4787, 0.3516, 0.8599], ["O", 0.7275, 0.4478, 0.6129], ["O", 0.1331, 0.9079, 0.6442], ["Al", 0.6348, 0.7955, 0.8451], ["O", 0.1613, 0.6996, 0.6585], ["B", 0.3048, 0.5461, 0.8079], ["O", 0.3045, 0.2421, 0.5898], ["Al", 0.6456, 0.1991, 0.5816], ["O", 0.3682, 0.9943, 0.5575], ["O", 0.9294, 0.3742, 0.5523], ["Al", 0.2777, 0.3811, 0.614], ["B", 0.1909, 0.7972, 0.6353], ["O", 0.7337, 0.9314, 0.7657], ["Al", 0.5211, 0.756, 0.6823], ["O", 0.4765, 0.0106, 0.7091], ["O", 0.3896, 0.3968, 0.8825], ["Al", 0.2998, 0.4084, 0.707], ["O", 0.7784, 0.5224, 0.7558], ["Al", 0.0699, 0.2917, 0.6689], ["O", 0.9238, 0.7955, 0.6234], ["O", 0.6159, 0.1111, 0.7709], ["O", 0.1135, 0.6321, 0.4609], ["O", 0.9093, 0.9162, 0.4685], ["O", 0.5082, 0.6558, 0.6322], ["Al", 0.2455, 0.6942, 0.7044], ["O", 0.8899, 0.4985, 0.4752], ["O", 0.0792, 0.6543, 0.9649], ["Al", 0.23, 0.0836, 0.7697], ["Al", 0.7965, 0.3447, 0.6439], ["O", 0.2246, 0.6178, 0.8148], ["B", 0.4589, 0.5222, 0.7085], ["O", 0.1029, 0.1418, 0.541], ["O", 0.4769, 0.8075, 0.5597], ["O", 0.6501, 0.1334, 0.4609], ["O", 0.0282, 0.5354, 0.8643], ["O", 0.872, 0.0149, 0.8955], ["O", 0.358, 0.3397, 0.9758], ["Al", 0.8744, 0.3937, 0.9396], ["O", 0.7845, 0.4027, 0.6945], ["O", 0.2351, 0.0422, 0.7077], ["O", 0.3845, 0.4831, 0.6217], ["O", 0.8847, 0.8498, 0.5381], ["B", 0.4669, 0.5582, 0.6098], ["O", 0.7193, 0.4184, 0.951], ["O", 0.7233, 0.7085, 0.5848], ["Al", 0.6344, 0.7755, 0.9384], ["Al", 0.184, 0.9551, 0.8588], ["B", 0.8701, 0.8404, 0.4976], ["O", 0.0407, 0.9611, 0.7639], ["O", 0.1237, 0.1685, 0.6358], ["O", 0.4603, 0.026, 0.834], ["Al", 0.2197, 0.6539, 0.9397], ["Al", 0.347, 0.9383, 0.7203], ["O", 0.9922, 0.2485, 0.8553], ["O", 0.5923, 0.3743, 0.8662], ["Al", 0.2043, 0.0458, 0.6553], ["O", 0.2789, 0.7952, 0.6087], ["O", 0.8862, 0.5478, 0.9266], ["B", 0.0006, 0.0749, 0.7624], ["O", 0.506, 0.9484, 0.4863], ["O", 0.7507, 0.9633, 0.6045], ["O", 0.3577, 0.1746, 0.7698], ["O", 0.3475, 0.0284, 0.6334], ["Al", 0.3024, 0.3673, 0.9243], ["O", 0.7509, 0.207, 0.6236], ["O", 0.6343, 0.085, 0.9767], ["O", 0.9634, 0.4029, 0.7881], ["O", 0.5139, 0.872, 0.6406], ["Al", 0.9797, 0.7096, 0.7416], ["O", 0.1391, 0.384, 0.589], ["Al", 0.838, 0.3928, 0.5125], ["Al", 0.764, 0.5931, 0.485], ["Al", 0.5296, 0.0237, 0.6556], ["O", 0.4508, 0.2751, 0.8266], ["O", 0.5558, 0.5944, 0.7065], ["Al", 0.7817, 0.5868, 0.6142], ["O", 0.3371, 0.5658, 0.709], ["O", 0.5073, 0.8647, 0.9454], ["O", 0.2155, 0.2433, 0.9077], ["O", 0.6709, 0.707, 0.8894], ["O", 0.3826, 0.4727, 0.7975], ["O", 0.3682, 0.7927, 0.7011], ["Al", 0.8115, 0.6343, 0.7929], ["Al", 0.3963, 0.8874, 0.6001], ["O", 0.1987, 0.0758, 0.825], ["O", 0.5623, 0.3133, 0.5623], ["O", 0.2943, 0.8085, 0.4927], ["O", 0.6958, 0.1341, 0.5355], ["Al", 0.5701, 0.7109, 0.5829], ["O", 0.4859, 0.8205, 0.8469], ["Al", 0.4033, 0.8857, 0.5167], ["O", 0.8266, 0.3549, 0.8844], ["O", 0.9484, 0.2463, 0.9385], ["Al", 0.0908, 0.6694, 0.839], ["O", 0.2302, 0.3649, 0.7505], ["O", 0.9544, 0.34, 0.637], ["O", 0.8025, 0.7435, 0.4821], ["O", 0.3295, 0.9202, 0.8794], ["Al", 0.3614, 0.8928, 0.9336], ["Al", 0.9776, 0.9006, 0.6591], ["O", 0.6166, 0.8199, 0.7232], ["Al", 0.9064, 0.4397, 0.7338], ["Al", 0.0142, 0.6295, 0.9133], ["Al", 0.5662, 0.443, 0.5354], ["O", 0.6505, 0.6164, 0.449], ["O", 0.7758, 0.637, 0.6665], ["B", 0.1432, 0.1614, 0.5018], ["O", 0.3244, 0.7541, 0.9574], ["O", 0.6708, 0.0434, 0.6805], ["O", 0.5521, 0.2481, 0.9441], ["O", 0.1859, 0.3061, 0.8195], ["O", 0.5884, 0.6612, 0.9695], ["O", 0.7524, 0.8687, 0.9524], ["Al", 0.4856, 0.1399, 0.8001], ["O", 0.0182, 0.3327, 0.7175], ["O", 0.8179, 0.7392, 0.747], ["Al", 0.6703, 0.3367, 0.9088], ["O", 0.1152, 0.1402, 0.9851], ["O", 0.1513, 0.6917, 0.8928], ["O", 0.8108, 0.5522, 0.84], ["Al", 0.1395, 0.1992, 0.8574], ["O", 0.9754, 0.6767, 0.7965], ["Al", 0.8876, 0.8795, 0.9248], ["Al", 0.7164, 0.5448, 0.7061], ["Al", 0.1744, 0.1135, 0.9362], ["B", 0.4299, 0.9235, 0.8512], ["Al", 0.6229, 0.9871, 0.7295], ["Al", 0.145, 0.2239, 0.5824], ["Al", 0.9908, 0.4351, 0.5949], ["Al", 0.9418, 0.6684, 0.6628], ["O", 0.7856, 0.1105, 0.8409], ["B", 0.7183, 0.8055, 0.758], ["O", 0.1109, 0.0481, 0.8933], ["O", 0.7176, 0.9184, 0.8571], ["O", 0.5199, 0.5616, 0.5708], ["O", 0.1491, 0.7373, 0.7442], ["Al", 0.8799, 0.194, 0.8903], ["O", 0.78, 0.269, 0.4855], ["Al", 0.8035, 0.6256, 0.8875]]}, "definitions": "The barrier for holes is the channel's valence edge less the insulator's, and that for electrons is the insulator's conduction edge less the channel's. By our own rule, the glass's valence edge passes over one filled level for every 20 anions, which in oxides usually puts it 0.2 to 0.7 eV under the highest, and with nitrogen can put it further. Its conduction edge passes over up to as many empty levels that are spread over fewer than ten atoms.", "run_times": ["r²SCAN and HSE06 on the channel's crystal in our DFT code (8 atoms): 41 s on 16 vCPUs (AMD EPYC).", "melt, quench and vibrations of the glass with PET-MAD, 6 runs (125 atoms): 2,218 to 2,417 s each on 4 vCPUs (AMD EPYC).", "r²SCAN relaxation of the glass in our DFT code, 6 runs (125 atoms): 104 to 280 s each on 16 vCPUs (AMD EPYC).", "levels of the glass in our DFT code, once with HSE06 and twice with dielectric-dependent PBE0, 6 runs (125 atoms): 142 to 406 s each on 16 vCPUs (AMD EPYC, Intel Xeon).", "melt and quench of the insulator on the channel with PET-MAD, 10 runs (260 atoms): 678 to 2,804 s each on 16 vCPUs (AMD EPYC, Intel Xeon).", "r²SCAN relaxation of the stack in our DFT code, 10 runs (260 atoms): 197 to 382 s each on 16 vCPUs (AMD EPYC, Intel Xeon)."]}